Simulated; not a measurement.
{"material": "amorphous Ti₀.₆Si₀.₄O₁.₇₁N₀.₁₉ on 4H-SiC", "family": "amorphous insulators on GaN and silicon carbide", "design": {"channel": "4H-SiC", "host": "Ti", "guest": "Si", "share": 0.4, "nitrogen": 0.1}, "what": "one cell of amorphous Ti₀.₆Si₀.₄O₁.₇₁N₀.₁₉", "formula": "Ti23N8O64Si15", "method": "Quenched from the melt with the learned potential PET-MAD, which also gave the vibrations, and relaxed with its cell in r²SCAN (our DFT code). The gap with vibrations is from one snapshot, so its difference from the gap at rest is noisy. A gap is at Γ. It passes over one filled level for every 20 anions, and up to as many empty ones that are spread over fewer than ten atoms. The optical permittivity is from r²SCAN in VASP.", "check_against_measurements": {"summary": "Barriers for holes were compared with 18 photoemission values from three groups, mostly of simple oxides on GaN. A change of insulator within one group's values was 0.63 eV off, against 1.03 eV for predicting no change, but among the metal oxides alone it was hardly better than predicting no change. Barriers for electrons failed the same check (1.6 eV off, no better than no change), and oxynitrides, the interface's own dipole and the other properties are unchecked.", "properties": {"barrier for holes": {"bar": "missed, with an error in a change of 0.63 eV, where 0.5 was allowed and predicting no change gives 1.03", "least_change_taken_as_resolved": "0.65 eV"}}, "failed": {"barrier for electrons": "an error in a change of 1.63 eV, against a bar of 0.50 and 1.60 for predicting no change"}}, "known_limit": "Against 12 measured cases on GaN and SiC, ten of this method's conduction edges were within about 0.8 eV, as often high as low. MgO's was about 3 eV too low, and that of an oxide of Al and Ti 1.5 eV too high. So a change in the barrier for electrons between insulators was no better than predicting none.", "caveats": ["By our own rule, a cell is partly crystallised if its cations' strongest Bragg peak is over half a perfect crystal's. Glassy ones have 0.15 to 0.4 of it, and some lie between.", "The hybrid's gaps of these glasses can miss those of real films by about 2 eV either way. Silica's is 9.9 eV against a measured 8.9 (Afanas'ev and Stesmans, 2000), and MgO's barriers on GaN are 2.3 eV for holes and 0.1 for electrons, against a measured 1.2 and 2.8 (Supardan and colleagues, 2019)."], "quench_ps": 13.8, "partly_crystallised": false, "density_g_cm3": 2.638, "optical_permittivity_zz": 3.423, "gap_ev": {"r2scan": 3.198, "hse06": 4.294, "dielectric_dependent_pbe0": 5.449, "dielectric_dependent_pbe0_with_vibrations": 5.267}, "cations": {"Si": {"anions_around": 4.0, "median_bond_angstrom": 1.624}, "Ti": {"anions_around": 4.478, "median_bond_angstrom": 1.84}}, "largest_force_left_ev_angstrom": 0.052, "structure_from_learned_potential": {"lattice_angstrom": [[11.78, 0.0, 0.0], [0.0, 11.78, 0.0], [0.0, 0.0, 11.78]], "sites_fractional": [["Ti", 0.968, 0.6846, 0.1388], ["O", 0.4515, 0.735, 0.3833], ["O", 0.6084, 0.7127, 0.9249], ["Ti", 0.3394, 0.6381, 0.7379], ["Si", 0.2909, 0.9919, 0.5303], ["Ti", 0.8532, 0.663, 0.6829], ["O", 0.3852, 0.531, 0.9947], ["Ti", 0.1839, 0.7788, 0.9073], ["Si", 0.0406, 0.4437, 0.0156], ["O", 0.1759, 0.6423, 0.7688], ["Si", 0.0895, 0.5321, 0.7658], ["O", 0.9888, 0.5367, 0.1017], ["O", 0.5029, 0.6223, 0.7541], ["Si", 0.8745, 0.2758, 0.8985], ["Ti", 0.3731, 0.3768, 0.0013], ["Si", 0.6356, 0.3787, 0.9467], ["O", 0.2802, 0.4394, 0.4872], ["O", 0.1257, 0.1559, 0.7956], ["Ti", 0.3967, 0.6771, 0.0256], ["O", 0.8667, 0.6556, 0.528], ["O", 0.981, 0.6831, 0.2935], ["O", 0.8427, 0.678, 0.8823], ["N", 0.3698, 0.8867, 0.2286], ["Ti", 0.8174, 0.2665, 0.4397], ["O", 0.9386, 0.9823, 0.6197], ["O", 0.7373, 0.9814, 0.8594], ["Si", 0.3418, 0.7358, 0.4662], ["O", 0.0647, 0.7867, 0.5292], ["O", 0.9234, 0.7922, 0.7177], ["O", 0.2273, 0.9078, 0.9943], ["O", 0.8582, 0.2639, 0.2936], ["O", 0.9566, 0.3358, 0.9947], ["N", 0.9657, 0.0824, 0.1631], ["O", 0.262, 0.717, 0.0875], ["Ti", 0.982, 0.3521, 0.6451], ["Ti", 0.1079, 0.14, 0.148], ["O", 0.6604, 0.2565, 0.1891], ["O", 0.8099, 0.905, 0.4462], ["O", 0.0771, 0.5388, 0.459], ["O", 0.2063, 0.4751, 0.2814], ["Si", 0.1429, 0.1428, 0.6585], ["O", 0.4879, 0.349, 0.3332], ["O", 0.042, 0.2157, 0.601], ["N", 0.0513, 0.7315, 0.9797], ["Ti", 0.7412, 0.914, 0.3077], ["Ti", 0.6341, 0.985, 0.7482], ["O", 0.2957, 0.8635, 0.4822], ["O", 0.5551, 0.1166, 0.756], ["O", 0.1436, 0.261, 0.2406], ["O", 0.8168, 0.6863, 0.1109], ["Si", 0.2045, 0.5241, 0.4094], ["O", 0.2628, 0.2149, 0.6373], ["O", 0.8417, 0.1274, 0.4943], ["Si", 0.2297, 0.1739, 0.8854], ["O", 0.9012, 0.3261, 0.7742], ["O", 0.5893, 0.4035, 0.8176], ["Ti", 0.9954, 0.6707, 0.4471], ["O", 0.5585, 0.8478, 0.7529], ["O", 0.9625, 0.5511, 0.7128], ["N", 0.3514, 0.4814, 0.725], ["O", 0.8949, 0.1403, 0.8956], ["N", 0.1682, 0.0095, 0.6067], ["O", 0.6915, 0.4967, 0.9953], ["Si", 0.824, 0.0362, 0.952], ["N", 0.1303, 0.4203, 0.6834], ["O", 0.1601, 0.4049, 0.0723], ["O", 0.2895, 0.3001, 0.8923], ["O", 0.6037, 0.8496, 0.2774], ["O", 0.8897, 0.3743, 0.5258], ["Ti", 0.2232, 0.868, 0.1376], ["Ti", 0.7374, 0.6424, 0.9862], ["Ti", 0.2721, 0.3786, 0.6307], ["Ti", 0.5322, 0.3498, 0.481], ["O", 0.3348, 0.1011, 0.83], ["O", 0.0594, 0.8554, 0.1619], ["Si", 0.9519, 0.9429, 0.1304], ["Ti", 0.5091, 0.4601, 0.7002], ["O", 0.3409, 0.34, 0.1545], ["Si", 0.8261, 0.0017, 0.5435], ["O", 0.5602, 0.4821, 0.5549], ["Si", 0.211, 0.3704, 0.1958], ["O", 0.0969, 0.8612, 0.8052], ["O", 0.4861, 0.7065, 0.1509], ["O", 0.3458, 0.7311, 0.8778], ["Si", 0.4788, 0.7941, 0.2593], ["O", 0.2514, 0.6536, 0.4031], ["O", 0.7227, 0.0634, 0.2957], ["Ti", 0.4141, 0.1464, 0.7038], ["O", 0.3111, 0.07, 0.4176], ["N", 0.5211, 0.3333, 0.0246], ["O", 0.174, 0.1505, 0.0079], ["O", 0.7017, 0.6766, 0.7107], ["O", 0.8509, 0.8846, 0.2065], ["O", 0.3563, 0.6918, 0.5955], ["O", 0.7562, 0.0844, 0.0602], ["Ti", 0.7843, 0.1614, 0.1961], ["O", 0.2069, 0.0282, 0.2009], ["O", 0.7128, 0.9931, 0.6203], ["O", 0.4555, 0.3039, 0.6244], ["Ti", 0.3484, 0.0377, 0.2709], ["Ti", 0.0546, 0.8883, 0.6432], ["Si", 0.5958, 0.7204, 0.7855], ["O", 0.4007, 0.0259, 0.6103], ["O", 0.6656, 0.2847, 0.4695], ["O", 0.076, 0.4968, 0.8967], ["Ti", 0.5107, 0.2776, 0.1929], ["O", 0.4499, 0.1363, 0.2109], ["N", 0.9132, 0.9263, 0.9886], ["O", 0.7432, 0.2935, 0.9358], ["Ti", 0.9504, 0.8062, 0.8857]]}, "structure_after_r2scan": {"lattice_angstrom": [[11.969, -0.348, 0.269], [-0.348, 12.036, -0.244], [0.269, -0.244, 11.635]], "sites_fractional": [["Ti", 0.9725, 0.6865, 0.1329], ["O", 0.4497, 0.7526, 0.3791], ["O", 0.6241, 0.7121, 0.9266], ["Ti", 0.3468, 0.6308, 0.7375], ["Si", 0.2963, 0.9894, 0.5349], ["Ti", 0.8569, 0.6644, 0.6857], ["O", 0.3711, 0.5292, 0.009], ["Ti", 0.1806, 0.7763, 0.8899], ["Si", 0.0297, 0.4402, 0.0155], ["O", 0.1824, 0.6367, 0.7646], ["Si", 0.0847, 0.5338, 0.7666], ["O", 0.9829, 0.5395, 0.0977], ["O", 0.5032, 0.6144, 0.7644], ["Si", 0.8611, 0.2742, 0.8938], ["Ti", 0.3811, 0.3801, 0.0161], ["Si", 0.6352, 0.3818, 0.9496], ["O", 0.263, 0.4389, 0.4791], ["O", 0.1338, 0.1666, 0.8013], ["Ti", 0.366, 0.6745, 0.0397], ["O", 0.8688, 0.6534, 0.5283], ["O", 0.9854, 0.6885, 0.2899], ["O", 0.8461, 0.6817, 0.8764], ["N", 0.3594, 0.8925, 0.226], ["Ti", 0.8321, 0.2589, 0.436], ["O", 0.9426, 0.9772, 0.6013], ["O", 0.7309, 0.9747, 0.8618], ["Si", 0.3468, 0.7382, 0.4729], ["O", 0.0689, 0.7915, 0.5202], ["O", 0.9199, 0.8025, 0.7159], ["O", 0.2342, 0.894, 0.9941], ["O", 0.8714, 0.2653, 0.2867], ["O", 0.9361, 0.3389, 0.9925], ["N", 0.9668, 0.082, 0.1613], ["O", 0.238, 0.7127, 0.1154], ["Ti", 0.9883, 0.3292, 0.642], ["Ti", 0.1109, 0.1356, 0.1567], ["O", 0.669, 0.251, 0.1902], ["O", 0.7982, 0.9102, 0.4372], ["O", 0.0728, 0.5482, 0.4605], ["O", 0.1922, 0.4815, 0.2772], ["Si", 0.1567, 0.1451, 0.6627], ["O", 0.4995, 0.3405, 0.344], ["O", 0.0577, 0.2036, 0.601], ["N", 0.0513, 0.732, 0.9672], ["Ti", 0.7294, 0.9264, 0.3023], ["Ti", 0.6323, 0.9763, 0.7521], ["O", 0.2973, 0.8582, 0.5019], ["O", 0.5552, 0.1035, 0.7625], ["O", 0.1345, 0.2607, 0.2506], ["O", 0.8257, 0.6929, 0.1096], ["Si", 0.1981, 0.5275, 0.4091], ["O", 0.2734, 0.2229, 0.6358], ["O", 0.85, 0.1271, 0.4977], ["Si", 0.2357, 0.1803, 0.8907], ["O", 0.896, 0.3231, 0.7694], ["O", 0.574, 0.4036, 0.8297], ["Ti", 0.9964, 0.6718, 0.4426], ["O", 0.565, 0.8335, 0.7542], ["O", 0.9675, 0.57, 0.7207], ["N", 0.35, 0.4753, 0.7121], ["O", 0.8835, 0.1426, 0.8864], ["N", 0.1749, 0.0119, 0.6134], ["O", 0.7032, 0.4986, 0.9881], ["Si", 0.8229, 0.0336, 0.9464], ["N", 0.1196, 0.4219, 0.6791], ["O", 0.1343, 0.3925, 0.0771], ["O", 0.2998, 0.3038, 0.9047], ["O", 0.5896, 0.8734, 0.2622], ["O", 0.9136, 0.3625, 0.5196], ["Ti", 0.2109, 0.866, 0.1388], ["Ti", 0.7428, 0.6453, 0.9861], ["Ti", 0.2575, 0.3801, 0.6218], ["Ti", 0.554, 0.3431, 0.4865], ["O", 0.3357, 0.1101, 0.8276], ["O", 0.0439, 0.8603, 0.1524], ["Si", 0.9447, 0.9453, 0.1227], ["Ti", 0.5071, 0.4519, 0.7048], ["O", 0.3237, 0.345, 0.158], ["Si", 0.829, 0.0013, 0.5392], ["O", 0.571, 0.4772, 0.563], ["Si", 0.1937, 0.371, 0.196], ["O", 0.1013, 0.8564, 0.7936], ["O", 0.4707, 0.7175, 0.1447], ["O", 0.3385, 0.7187, 0.8875], ["Si", 0.4674, 0.8092, 0.2528], ["O", 0.2593, 0.6508, 0.4107], ["O", 0.7272, 0.0751, 0.305], ["Ti", 0.4294, 0.1491, 0.7055], ["O", 0.3133, 0.0596, 0.4184], ["N", 0.5275, 0.3441, 0.0446], ["O", 0.1813, 0.1463, 0.0137], ["O", 0.7051, 0.6671, 0.7099], ["O", 0.8349, 0.895, 0.196], ["O", 0.3715, 0.6915, 0.5982], ["O", 0.7593, 0.0795, 0.0618], ["Ti", 0.7902, 0.162, 0.195], ["O", 0.2004, 0.0248, 0.2055], ["O", 0.72, 0.994, 0.6269], ["O", 0.4814, 0.2939, 0.6292], ["Ti", 0.3422, 0.0408, 0.2653], ["Ti", 0.0539, 0.8924, 0.6345], ["Si", 0.602, 0.7126, 0.7891], ["O", 0.4068, 0.0325, 0.6061], ["O", 0.6856, 0.2861, 0.4694], ["O", 0.0752, 0.4907, 0.8959], ["Ti", 0.5249, 0.274, 0.1977], ["O", 0.4462, 0.1402, 0.2027], ["N", 0.9126, 0.9319, 0.9772], ["O", 0.7297, 0.2911, 0.9259], ["Ti", 0.9543, 0.8086, 0.8792]]}, "run_times": ["r²SCAN and HSE06 on the channel's crystal in our DFT code (8 atoms): 8 s on 16 vCPUs (Intel Xeon).", "melt, quench and vibrations of the glass with PET-MAD, 6 runs (110 atoms): 905 to 2,408 s each on 4 vCPUs (AMD EPYC, Intel Xeon).", "r²SCAN relaxation of the glass in our DFT code, 6 runs (110 atoms): 207 to 624 s each on 16 vCPUs (AMD EPYC, Intel Xeon).", "levels of the glass in our DFT code, once with HSE06 and twice with dielectric-dependent PBE0, 6 runs (110 atoms): 294 to 1,551 s each on 16 vCPUs (AMD EPYC, Intel Xeon).", "melt and quench of the insulator on the channel with PET-MAD, 10 runs (281 atoms): 583 to 1,686 s each on 16 vCPUs (AMD EPYC, Intel Xeon).", "r²SCAN relaxation of the stack in our DFT code, 10 runs (377 atoms): 145 to 398 s each on 16 vCPUs (AMD EPYC, Intel Xeon)."]}